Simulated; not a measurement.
{"formula": "Ba3Bi2", "space_group": "P-3m1", "property": "band gap", "method": {"name": "HSE06, without phonons or spin–orbit coupling, but for the values that name the coupling", "program": "dft", "known_error": "In our tests on 56 compounds of Tl, Pb or Bi, HSE06 without spin–orbit coupling missed the measured gap by 0.5 eV on average, and was usually too wide."}, "notes": ["The change that spin–orbit coupling makes to the gap is from HSE06 made self-consistent with it.", "In our tests on 16 gaps under 4 eV, HSE06 with the coupling was 0.2 eV narrower than measured on average, and it can be 1 eV narrower in an ionic crystal.", "The remaining notes are on the crystal's structure and ground state.", "The ground state's two gaps alone don't show whether spin–orbit coupling has inverted the bands."], "caution": "Some of these results are doubtful; see the notes after them.", "values": {"band_gap_eV": 0.59, "gap_type": "indirect", "valence_top_at": "Γ", "conduction_bottom_at": "K", "least_direct_gap_eV": 0.81, "least_direct_gap_at": "Γ", "band_gap_with_spin_orbit_eV": 0.38, "least_direct_gap_with_spin_orbit_eV": 0.61}, "structure": {"cell": {"a": 5.972, "c": 7.439}, "sites": [["Ba", "1a", 0, 0, 0], ["Ba", "2d", "1/3", "2/3", 0.304], ["Bi", "2d", "1/3", "2/3", 0.7882]], "relaxed_in": "r²SCAN+rVV10", "starting_structure": "a calculated one from the Open Quantum Materials Database"}, "ground_state": {"method": "r²SCAN+rVV10", "program": "dft", "energy_above_hull_meV_per_atom": 21, "band_gap_eV": 0.39, "band_gap_with_spin_orbit_eV": 0.22, "magnetic_order": "none"}, "notes_on_the_results": {"notes": ["In so narrow a gap the coupling may have inverted the bands, which this calculation doesn't check.", "The remaining notes are on the crystal's structure and ground state.", "The crystal lies 21 meV per atom above another structure of this formula, one built by analogy with a form of Ba₃P₂, in space group I-42d."]}, "run_times": {"this_property": ["HSE06 single point with band energies (5 atoms, 100 k-points, bands at 1 k-point): 15 s on 16 vCPUs (AMD EPYC).", "HSE06 single point (5 atoms, 72 k-points): 12 s on 16 vCPUs (AMD EPYC).", "HSE06+SOC single point (5 atoms, 72 k-points): 63 s on 16 vCPUs (AMD EPYC).", "HSE06+SOC single point with band energies (5 atoms, 72 k-points, bands at 3 k-points): 2.3 min on 16 vCPUs (AMD EPYC).", "Together these used 61 vCPU-minutes."]}}